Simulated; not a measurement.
{"formula": "K2TlScBr6", "space_group": "R3", "property": "relaxed structure and formation energy", "method": {"name": "r²SCAN+rVV10", "program": "our DFT code"}, "notes": ["A learned potential took the relaxation's first steps, and DFT finished it. No distortion of lower symmetry was looked for, except any that an order of spins or orbitals brings, so the crystal may be unstable against one.", "The values with spin–orbit coupling rest on a further run, with no atom moved. All the others leave it out. In our tests on six compounds, our DFT code and VASP differed by 0.01 eV per atom on average in the coupling's effect on the formation energy.", "The hull is built from a list of measured and predicted phases of these elements, in the same method. Most of those were relaxed by a learned potential and then loosely by DFT, which in a few left the potential's cell as it was.", "In our tests the cohesive energies of 22 transition metals missed by 0.4 eV per atom on average, and a compound carries its elements' errors in proportion.", "Without spin–orbit coupling, which lowers free atoms of Tl, Pb, Bi and Po, the cohesive energy is too high.", "A label such as K1 counts that element's sites, in the structure's order.", "The formation energy is relative to bcc K, hcp Tl, hcp Sc (ferromagnetic in r²SCAN+rVV10, unlike the real metal; the moments lower that metal by about 40 meV per Sc atom) and solid Br₂.", "The gap of a halide in r²SCAN+rVV10 is typically 25 to 35% too narrow, by our tests."], "values": {"formation_energy_eV_per_atom": -1.747, "energy_above_hull_meV_per_atom": 46, "cohesive_energy_eV_per_atom": 3.48, "band_gap_eV": 3.17, "gap_is_direct": false, "least_direct_gap_eV": 3.26, "density_g_per_cm3": 3.8, "volume_Å3_per_atom": 35.26, "magnetic_order": "none", "formation_energy_with_spin_orbit_eV_per_atom": -1.727, "band_gap_with_spin_orbit_eV": 3.08, "least_direct_gap_with_spin_orbit_eV": 3.17, "dimensions_of_bonding": 3, "is_polar": true, "nearest_neighbours_Å": {"Sc–Br": 2.65, "Tl–Br": 3.16, "K–Br": 3.22}, "neighbours": {"K1": "6 Br (3 at 3.22 and 3 at 3.42 Å)", "K2": "6 Br (3 at 3.26 and 3 at 3.37 Å)", "Tl": "6 Br (3 at 3.16 and 3 at 3.29 Å) [TlBr₆ octahedron, angles 85 to 100°]", "Sc": "6 Br (3 at 2.65 and 3 at 2.67 Å) [ScBr₆ octahedron]", "Br1": "1 Sc at 2.65 Å, 2 K at 3.26 and 3.42 Å and 1 Tl at 3.29 Å", "Br2": "1 Sc at 2.67 Å, 1 Tl at 3.16 Å and 2 K at 3.22 and 3.37 Å"}, "lowest_mixture_of_other_formulas": [{"formula": "K3ScBr6", "space_group": "P2_1/c", "share_of_atoms": 0.667, "formation_energy_eV_per_atom": -2.0, "structure_is_by_analogy": true}, {"formula": "Tl3ScBr6", "space_group": "P4_2/m", "share_of_atoms": 0.333, "formation_energy_eV_per_atom": -1.377, "structure_is_by_analogy": true}], "energy_above_that_mixture_meV_per_atom": 46}, "structure": {"cell": {"a": 7.937, "c": 19.385}, "sites": [["K", "3a", 0, 0, 0], ["K", "3a", 0, 0, 0.4847], ["Tl", "3a", 0, 0, 0.2104], ["Sc", "3a", 0, 0, 0.7018], ["Br", "9b", 0.0351, 0.4142, 0.4438], ["Br", "9b", 0.0788, 0.6935, 0.2859]], "relaxed_in": "r²SCAN+rVV10", "before_relaxation": {"source": "a calculated one from the Alexandria database", "space_group": "R3", "cell": {"a": 7.999, "c": 20.458}, "sites": [["K", "3a", 0, 0, 0], ["K", "3a", 0, 0, 0.4886], ["Tl", "3a", 0, 0, 0.2081], ["Sc", "3a", 0, 0, 0.6986], ["Br", "9b", 0.0358, 0.4133, 0.4371], ["Br", "9b", 0.0805, 0.6962, 0.2854]]}}, "notes_on_the_results": {"notes": ["Through its 6 Br, Tl shares corners with 6 Sc. Through its 6 Br, Sc shares corners with 6 Tl. That count leaves out K.", "Another structure of this formula, one from the Materials Project in space group Fm-3m, lies 68 meV per atom above the crystal.", "No moments survive from a start with parallel spins.", "The band gap is indirect, from a point near k = (0, 0, 0.94) to the zone-boundary point k = (0.5, 0, 0.5). The least direct gap lies at the zone-boundary point k = (0.5, 0, 0.5). Here k is in the reciprocal axes of the conventional cell."], "on_the_method": {"known_error": "On compounds with a large volume per atom in our tests, it missed measured formation enthalpies by 0.06 eV per atom and volumes by 1.7% on average. Its competing phases and elements may have used any of our builds. Put on one zero, their energies agreed within 0.13 meV per atom in nine of ten, but about one magnetic run in fifty ended in another state."}}, "run_times": {"relaxation_and_ground_state": ["The learned potential PET-MAD, first guess at the structure, which DFT may not use (10 atoms): 15 s on 4 vCPUs (AMD EPYC).", "Our DFT code, r²SCAN+rVV10 single point, 2 runs (10 atoms): 11 s (16 k-points) and 22 s (3×3×3 k-mesh, spin-polarised) on 4 vCPUs (Intel Xeon).", "Our DFT code, r²SCAN+rVV10 relaxation (10 atoms, 3×3×3 k-mesh, 7 steps): 30 s on 4 vCPUs (Intel Xeon).", "Our DFT code, r²SCAN+rVV10 relaxation (10 atoms, 5×5×5 k-mesh, 2 steps): 6 s on 16 vCPUs (Intel Xeon).", "Our DFT code, r²SCAN+rVV10 single point with band energies, 2 runs (10 atoms, 3×3×3 k-mesh): 13 s (bands at 45 k-points) and 14 s (bands at 48 k-points) on 16 vCPUs (Intel Xeon).", "Our DFT code, r²SCAN+rVV10 single point with band energies (10 atoms, 3×3×3 k-mesh, bands at 15 k-points): 14 s on 4 vCPUs (Intel Xeon).", "Our DFT code, r²SCAN+rVV10+SOC single point with band energies (10 atoms, 16 k-points, bands at 9 k-points): 15 s on 16 vCPUs (Intel Xeon).", "Together these used 19 vCPU-minutes."]}}